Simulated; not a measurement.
{"formula": "TlAuThTe3", "space_group": "Cmcm", "property": "Mössbauer parameters", "of": {"nucleus": "197Au"}, "method": {"name": "r²SCAN+rVV10", "program": "dft", "known_error": "Those of linear gold(I) were 11 to 38% too small, and those of square-planar gold(III) up to 1.9 mm/s off, most of all where the measured one is near zero."}, "notes": ["Spin–orbit coupling is left out, which can move the gradients at and beside Tl, Au, Th and Te. In our tests it moved some heavy elements' by next to nothing, and Bi's in Bi₂Se₃ by over half.", "The remaining notes are on the crystal's structure and ground state.", "The gap in r²SCAN+rVV10 is typically 20 to 30% too narrow, by our tests.", "With spin–orbit coupling a gap in r²SCAN+rVV10 is usually too narrow, so it needn't be nearer the real one than the gap without."], "structure": {"cell": {"a": 4.4, "b": 15.314, "c": 11.403}, "sites": [["Tl", "4c", 0, 0.2401, 0.25], ["Au", "4c", 0, 0.532, 0.25], ["Th", "4a", 0, 0, 0], ["Te", "4c", 0, 0.9169, 0.25], ["Te", "8f", 0, 0.3591, 0.556]], "relaxed_in": "r²SCAN+rVV10", "starting_structure": "a calculated one from the Open Quantum Materials Database"}, "values": {"sites": {"Au": {"isomer_shift_mm_per_s": null, "quadrupole_splitting_mm_per_s": -0.45, "Vzz_1e21_V_per_m2": -4.22, "asymmetry": 0.22, "Vzz_axis": "along c"}}}, "ground_state": {"method": "r²SCAN+rVV10", "program": "dft", "energy_above_hull_meV_per_atom": 0, "magnetic_order": "none"}, "notes_on_the_results": {"notes": ["The parameters are for atoms at rest. Velocities are for the γ ray of 77.3 keV. The splitting has the sign of eQVzz, for the ground level's tabulated quadrupole moment Q of +547 mb (Stone, IAEA, INDC(NDS)-0833, 2021).", "At Au the isomer shift comes out as −0.10 mm/s.", "By Löwdin's projections in the DFT code, Au's d orbitals hold 9.72 electrons, and dxy + dx²−y² − (dxz + dyz)/2 − dz² is +0.04, with z along the axis of Vzz. These counts move charge from anions to cations, so they compare only between sites with like neighbours, and to about 0.03 electron. A positive imbalance makes Vzz more positive, but uneven p orbitals, which aren't counted, often outweigh it.", "The isomer shift is against a source in Pt, from the density at the nucleus by a straight line that is fitted to the measured shifts of 12 sites. It misses those by nearly a fifth of their range, so the shift isn't given as a value."]}, "run_times": {"this_property": ["r²SCAN+rVV10 single point with electric field gradients (12 atoms, 120 k-points): 97 s on 4 vCPUs (Intel Xeon).", "r²SCAN+rVV10 single point (12 atoms, 120 k-points): 61 s on 4 vCPUs (Intel Xeon).", "Together these used 11 vCPU-minutes."]}}